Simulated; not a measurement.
{"formula": "Sr2Bi2O2S3", "space_group": "C2/m", "property": "Seebeck coefficient against doping and temperature", "of": {"carriers": "electrons"}, "method": {"name": "Boltzmann equation at a constant relaxation time, on r²SCAN's bands with spin–orbit coupling", "program": "The DFT code and BoltzTraP2 26.3.1", "known_error": "In our only tests with gaps over 1 eV in r²SCAN, on three oxides and TiCoSb, whose gaps reach 2.2 eV, it fell short of all 14 measured coefficients, typically by a third."}, "notes": ["BoltzTraP2 interpolated the bands from 437 k-points that symmetry leaves distinct, and misses further points near the edges by about 1 meV.", "Each mass is that of one parabolic band with as many electrons and the same conductivity or Seebeck coefficient.", "While one sign of carrier conducts, the coefficient depends on how the relaxation time changes with energy, and not on its length. The second set of values has scattering in proportion to the density of states, which in doped crystals missed measurements by more, nearly always falling short, and sometimes had the wrong sign.", "The highest power factor is sought among the dopings of 10¹⁷ to 10²¹ per cm³ that give the coefficient the carriers' own sign, and leave the Fermi level within 0.5 eV of the gap.", "Doping only moves the Fermi level in the static crystal's bands, which is crude at 10²¹ per cm³. Phonon drag and polarons are left out, and whether the crystal can be so doped or so heated isn't calculated.", "The remaining notes are on the crystal's structure and ground state.", "Without spin–orbit coupling, the gap in r²SCAN of a compound of Pb, Bi or Po can be far wider than the real one, as it is in PbTe and Bi₂Te₃.", "With spin–orbit coupling a gap in r²SCAN is usually too narrow, so it needn't be nearer the real one than the gap without."], "caution": "Some of these results are doubtful; see the notes after them.", "structure": {"cell": {"a": 13.143, "b": 3.981, "c": 9.514, "beta": 124.19}, "sites": [["Sr", "4i", 0.0981, 0, 0.3913], ["Bi", "4i", 0.3079, 0, 0.8642], ["O", "4i", 0.313, 0, 0.6509], ["S", "2a", 0, 0, 0], ["S", "4i", 0.3705, 0, 0.2865]], "relaxed_in": "r²SCAN", "starting_structure": "a calculated one, made by putting other elements into a structure from the Materials Project or the Crystallography Open Database and relaxing it with the learned potential PET-OMat"}, "values": {"net_doping_per_cm3": [1e+18, 1e+19, 1e+20, 1e+21], "seebeck_coefficient_microvolt_per_K": {"300 K": [-540, -345, -173, -36], "600 K": [-640, -442, -249, -70], "900 K": [-680, -485, -288, -100]}, "seebeck_coefficient_with_scattering_by_density_of_states_microvolt_per_K": {"300 K": [-453, -259, -98, -58], "600 K": [-579, -383, -202, -72], "900 K": [-638, -447, -256, -81]}, "seebeck_coefficient_by_axis_microvolt_per_K": {"best conducting": {"300 K": [-548, -353, -181, -39], "600 K": [-648, -450, -256, -70], "900 K": [-685, -488, -291, -96]}, "second": {"300 K": [-501, -305, -125, 73], "600 K": [-574, -376, -181, -72], "900 K": [-620, -445, -253, -176]}, "third": {"300 K": [-490, -294, -115, 24], "600 K": [-573, -376, -182, -40], "900 K": [-609, -435, -242, -121]}}, "conductivity_over_relaxation_time_1e18_per_ohm_m_s": {"300 K": [0.043, 0.43, 4.1, 30], "600 K": [0.037, 0.37, 3.5, 28], "900 K": [0.033, 0.32, 3.2, 27]}, "conductivity_over_relaxation_time_by_axis_1e18_per_ohm_m_s": {"best conducting": {"300 K": [0.11, 1.1, 11, 87], "600 K": [0.099, 0.98, 9.7, 83], "900 K": [0.09, 0.9, 8.8, 76]}, "second": {"300 K": [0.018, 0.17, 1.4, 1.9], "600 K": [0.0096, 0.094, 0.81, 2.4], "900 K": [0.0066, 0.064, 0.59, 3.6]}, "third": {"300 K": [0.0034, 0.033, 0.24, 0.48], "600 K": [0.0017, 0.017, 0.15, 0.49], "900 K": [0.0012, 0.012, 0.1, 0.57]}}, "undoped_seebeck_coefficient_microvolt_per_K": {"900 K": 134}, "undoped_seebeck_coefficient_with_scattering_by_density_of_states_microvolt_per_K": {"900 K": 409}, "undoped_seebeck_coefficient_by_axis_microvolt_per_K": {"best conducting": {"900 K": -328}, "second": {"900 K": 781}, "third": {"900 K": 794}}, "undoped_conductivity_over_relaxation_time_1e18_per_ohm_m_s": {"900 K": 0.0026}, "undoped_conductivity_over_relaxation_time_by_axis_1e18_per_ohm_m_s": {"best conducting": {"900 K": 0.0045}, "second": {"900 K": 0.0027}, "third": {"900 K": 0.00051}}, "undoped_carriers_of_each_sign_per_cm3": {"900 K": 3.3e+16}, "fermi_level_above_the_conduction_band_bottom_eV": {"300 K": [-0.09, -0.03, 0.04, 0.2], "600 K": [-0.25, -0.13, 0.0, 0.2], "900 K": [-0.43, -0.25, -0.07, 0.19]}, "conductivity_mass_in_electron_masses": {"300 K": [0.65, 0.65, 0.69, 0.94], "600 K": [0.77, 0.77, 0.8, 0.99], "900 K": [0.87, 0.87, 0.89, 1.1]}, "seebeck_mass_in_electron_masses": {"300 K": [1.4, 1.5, 1.6, 1.2], "600 K": [1.6, 1.6, 1.6, 1.2], "900 K": [1.4, 1.4, 1.4, 1.2]}, "highest_power_factor_over_relaxation_time_1e10_W_per_m_K2_s": {"300 K": 13, "600 K": 26, "900 K": 36}, "doping_at_that_power_factor_per_cm3": {"300 K": 2e+20, "600 K": 3e+20, "900 K": 4e+20}, "seebeck_coefficient_at_that_power_factor_microvolt_per_K": {"300 K": -126, "600 K": -167, "900 K": -176}, "gap_of_these_bands_eV": 1.32}, "ground_state": {"method": "r²SCAN", "program": "dft", "energy_above_hull_meV_per_atom": 0, "magnetic_order": "none"}, "notes_on_the_results": {"notes": ["The bands have a gap of 1.32 eV, against a gap of 1.79 eV without spin–orbit coupling.", "Within 0.3 eV of their bottom, the conduction bands have minima at Γ (one valley).", "The undoped values hang on the gap, and the coefficient above all on the assumption that electrons and holes have the same relaxation time. At 900 K they hold only for a perfect crystal, since a real one's defects can outnumber so few carriers. At 300 and 600 K the gap is too wide for the sums to give them.", "The values without an axis are for grains of all orientations side by side. In so low a symmetry the axes are the conductivity's principal ones, which are found anew at each doping and temperature. It can conduct under 5% as well along the second and along the third as it does at best, so the coefficient there is of little use, and a few carriers of the other sign can set it."]}, "run_times": {"this_property": ["r²SCAN+SOC single point with band energies, 3 runs (9 atoms, 48 k-points): from 18 s (bands at 58 k-points) to 40 s (bands at 235 k-points) on 16 vCPUs (AMD EPYC), summing to 88 s.", "BoltzTraP2, band interpolation and Boltzmann transport (9 atoms, 4 bands, 437 irreducible k-points): 4 s on 4 vCPUs (Intel Xeon).", "BoltzTraP2, band interpolation and search for valleys (9 atoms, 4 bands, 437 irreducible k-points): 3 s on 4 vCPUs (Intel Xeon).", "Together these used 24 vCPU-minutes."]}}